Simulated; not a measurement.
{"formula": "GaIrCl6", "space_group": "C2", "property": "spin–orbit splittings at the band edges", "method": {"name": "r²SCAN with spin–orbit coupling", "program": "dft", "known_error": "In our tests on 11 semiconductors with no atom heavier than tellurium, r²SCAN's split-off energies were typically 5% under the measured ones (in Carrier and Wei, arXiv:cond-mat/0403409), while its gaps are usually too narrow, and its spin splittings have had only one test against measurement (Sakano et al., arXiv:1205.3005)."}, "notes": ["The bands, and so the gap, were made self-consistent with spin–orbit coupling, with no atom moved.", "Coordinates of k are in the reciprocal axes of the conventional cell.", "The remaining notes are on the crystal's structure and ground state.", "In our tests on compounds of Rh, Ir, Pd, Pt or Au with oxygen or a halogen, the gap in r²SCAN+rVV10 was typically 30 to 50% narrower than HSE06's, which may itself be too wide."], "values": {"r²SCAN_gap_without_the_coupling_eV": 2.57, "r²SCAN_gap_with_the_coupling_eV": 2.5, "valence_top_at": "near k = (0.06, 1, 0)", "conduction_bottom_at": "near k = (0.2, 0.84, 0.33)", "valence_spin_splitting_meV": 25, "valence_spin_splitting_coefficient_α_eV_Å": 0.21, "conduction_spin_splitting_meV": 31}, "structure": {"cell": {"a": 6.027, "b": 10.428, "c": 6.04, "beta": 108.7}, "sites": [["Ga", "2a", 0, 0, 0], ["Ir", "2a", 0, 0.3333, 0], ["Cl", "4c", 0.2211, 0.1689, 0.2328], ["Cl", "4c", 0.2464, 0.4897, 0.2308], ["Cl", "4c", 0.2467, 0.3416, 0.7695]], "relaxed_in": "r²SCAN+rVV10", "starting_structure": "a guess, made by putting other elements into another crystal's structure, and relaxing or resizing it with learned potentials"}, "ground_state": {"method": "r²SCAN+rVV10", "program": "dft", "energy_above_hull_meV_per_atom": 0, "magnetic_order": "none"}, "notes_on_the_results": {"notes": ["Without the coupling, neither edge is a threefold level that lies clear of the other bands, so no split-off energy is given.", "Spins at the valence edge: the band's two branches lie 25 meV apart. The edge lies 0.061 Å⁻¹ from the zone-boundary point k = (0, 1, 0), where time reversal makes them meet, and 6.9 meV higher than the band there. Near that point they part by 2αk, with a linear coefficient α of 0.21 eV Å roughly along [1 0 0], 0.09 along [0 1 0], and next to nothing at right angles to both. The spins keep mostly to one axis, roughly along [1 0 −3]. Their component along it makes up 90% of their squared length, with each direction of k weighted by its splitting squared. But the spin–orbit field that splits the branches keeps less to one axis than the spins do, since they follow it more fully along some axes than along others. The field's share, which is the largest α² over the sum of α² along α's three principal axes, is 85%, and counts as the overall share. Rashba's pattern makes up 45% of the spins' squared length, with the same weights.", "Spins at the conduction edge: the band's two branches lie 31 meV apart. The edge is a valley away from the k-points at which time reversal makes them meet, so it has no linear coefficient. Of such points the band comes nearest to the edge at the zone-boundary point k = (0, 1, 0.5), 15 meV higher, near which its branches part by 2αk, with α of 0.08 eV Å along [2 0 −3], 0.06 along [0 1 0], and under 0.05 at right angles to both."]}, "run_times": {"this_property": ["r²SCAN single point, 2 runs (8 atoms): 6 s (60 k-points) and 13 s (6×6×6 k-mesh) on 4 vCPUs (AMD EPYC).", "r²SCAN single point with band energies, 2 runs (8 atoms, 60 k-points): 9 s (bands at 42 k-points) and 15 s (bands at 114 k-points) on 4 vCPUs (AMD EPYC).", "r²SCAN+SOC single point with band energies (8 atoms, 60 k-points, with a search for the band edges over many further k-points): 26 s on 16 vCPUs (Intel Xeon).", "Together these used 9.8 vCPU-minutes."]}}